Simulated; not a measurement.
{"property": "core-level binding energies and their shifts (XPS)", "surface": "bare wurtzite ZnO(10-10)", "species": "EtOH (ethanol), adsorbed whole. Its O is bonded to 1 Zn of the surface. It donates 1 hydrogen bond.", "structure_from": "r²SCAN+rVV10 in our DFT code relaxed it, after a search with a learned potential. It's the lowest structure found in which the adsorbate stays whole, and its reactions, which may lead lower, weren't searched for. In that functional it lies at -1.57 eV from the clean slab and the free adsorbate.", "series": ["Core levels after adsorption of water and the alcohols, ROH, on bare wurtzite ZnO(10-10), changing the group R", "Core levels after adsorption of ethyl compounds, EtX, on bare wurtzite ZnO(10-10), changing the head group X", "Core levels after adsorption of EtOH on the bare nonpolar faces of hexagonal semiconductors, changing the compound", "Core levels after adsorption of EtOH on bare oxides, changing the oxide", "Core levels after adsorption of EtOH on wurtzite ZnO(10-10), changing how the surface is ended"], "slab": "The slab was cut from the bulk crystal, with 4 bilayers, of which the lowest 2 are held. Its back is bare and relaxed. Here its cell has 64 Zn, 65 O, 2 C and 6 H in all, on 1.34 nm², which makes 0.75 of the added species per nm².", "definition": "A binding energy is the energy that takes one electron out of that atom's core shell, with the other electrons relaxed and the nuclei held, as in the main line of an X-ray photoelectron spectrum (XPS). It counts from the clean face's vacuum level, with the substrate's own lines held where they are on the clean face, as spectra are aligned in practice. A measured spectrum counts from the sample's Fermi level, and so lies several eV lower, so it's the distances between the lines here, the substrate's included, that compare with one. A shift is this line less the other, so that a positive one is a higher binding energy. Its initial-state part is the change in the depth of the shell's Kohn–Sham level without a hole, and its final-state part is the rest, which is negative where the hole is better screened. Satellites, multiplets and vibrations are left out.", "method": "Plane-wave PAW DFT in VASP 6.6.1, in r²SCAN, HSE06 and PBEsol, all on that one structure, with a cutoff of 450 eV, real-space projectors, Gaussian smearing of 0.05 eV, the Γ point, and the Coulomb kernel cut off across the vacuum. The PAW files are Zn, O, C and H. Each energy is the difference of two self-consistent total energies, with and without the hole (ΔSCF). The hole is spherical and has no spin, and the rest of the core is frozen. The runs have no spin. The electron leaves the slab. Our own classical correction turns the thin slab, with a hole in every cell, into a thick solid with one hole. It treats the hole as a charge in a layered dielectric (after Komsa and Pasquarello, Phys. Rev. Lett. 110, 095505, 2013), whose permittivity is the slab's own answer to a field in r²SCAN. With a hole the bands' fillings are held, with few or no empty bands, so VASP's warnings of too few bands and of their order are expected. The energy is minimised until a step gains under 3 meV, or for at most 16 steps (twice, if those still gain over 30), in PBEsol from the ground state's orbitals, and then in each other functional from the last one's. That aims at the state which grows out of the ground state, though where the hole pulls an empty level down, electrons can drift into it. Charges are Bader's, from critic2, and count the hole's own. They're only a rough guide to a shift, since a hole makes its atom's basin swell, and the border between two atoms of one element moves easily. So a species' gain of Bader electrons overstates what the hole draws from the slab, most of all where its atom is bonded to the surface. A bond here is a distance within about 0.4 Å of the sum of two covalent radii.", "scale": "The calculation gives only differences, so each functional is made to match one measured line of each element, which no shift depends on: O 1s at 539.9 eV in H2O gas (as given by Ozaki et al., 2016); C 1s at 290.84 eV in CH4 gas (as given by Wang and Chong, 2025); Zn 2p3/2 at 1021.8 eV from the Fermi level in zinc (as given by the X-Ray Data Booklet), with HSE06 made to match r²SCAN on ZnMe2 gas instead. ", "known_errors": "Our lab check was on OH, water and small molecules on oxides, half of them on TiO₂. r²SCAN missed 14 measured shifts between two lines of one element in one sample by 0.30 eV on average, or 11% of their mean size (HSE06 by 0.31 eV and PBEsol by 0.29 eV), and by 1.1 at most, and had the right sign in 14 of the 14 of 0.2 eV or more. It missed 4 distances between lines of unlike elements by 0.34 eV on average, or 0.16% (HSE06 by 0.26 eV and PBEsol by 0.53 eV), and by 0.5 at most. That met our own marks. The scale of Zn is set in a metallic crystal, and carries over to other materials less well. On such scales r²SCAN's binding energies of gases were off from measurements by -0.1 to +0.1 eV for Sn, -1.2 to -0.3 eV for Ti, -1.1 to -0.3 eV for Cr, +0.3 to +0.4 eV for Fe and +0.2 to +0.9 eV for Co (at most 0.3%), and no other element was tested. A distance between such a line and another element's has that error too, and shifts between like compounds should be surer. On the molecules by which we chose the PAW files, r²SCAN's shifts differed on average from those of all-electron PySCF, whose whole core relaxes, by 0.03 eV for O (2%; 8 molecules; 0.05 eV in the final-state part alone), 0.05 eV for C (1%; 10 molecules; 0.03 eV in the final-state part alone) and 0.14 eV for Zn (6%; 3 molecules; 0.29 eV in the final-state part alone). In tests on a few insulators and semiconductors, a line moved by 0.03 eV on average and 0.16 at most with the holes twice as far apart, at the same coverage (21 holes, in PBEsol); by 0.03 eV on average and 0.10 at most with a thicker slab (9 holes, in PBEsol); by 0.01 eV on average and 0.08 at most with a finer k-mesh (15 holes, in PBEsol); by 0.03 eV on average and 0.13 at most with a cutoff of 600 eV and exact projectors (9 holes, in r²SCAN). Between our thin slabs of one compound, the distance of the substrate's own lines from each other varies by up to about 0.4 eV (0.7 in SrTiO₃). No shift of a surface species from a free molecule was checked against measurements, and such a one also has the error of the face's vacuum level. The lines are for this coverage, and include the field of the species in the other cells. In three PBEsol tests outside metals, a quarter of the coverage moved a line by 0.14 to 0.37 eV, or 14 to 27% of the species' change to the vacuum level. A line also depends on its structure: bonds 0.02 Å shorter moved one molecule's Hf 4f by 0.22 eV.", "substrate": {"about": "Its own lines are of a hole on one atom near the clean slab's middle, which is only 5 Å under its outermost atoms, moved by their initial-state shifts to the mean of that element's atoms there.", "binding_energy_eV": {"Zn 2p3/2": {"r²SCAN": 1026.1, "HSE06": 1026.16, "PBEsol": 1026.03}, "O 1s": {"r²SCAN": 535.47, "HSE06": 535.37, "PBEsol": 535.62}}, "electronic_permittivity_in_the_slab's_middle_in_r²SCAN": 4.6, "change_of_the_vacuum_level_from_the_clean_face's_in_r²SCAN_eV": -0.53}, "lines": [{"line": "O 1s", "atom": "O1", "which_is": "O in EtOH, bonded to H and C, and to Zn of the surface", "atoms_like_it_with_itself": 1, "bond_lengths_ang": {"H": [1.02], "C": [1.44], "surface Zn": [2.02]}, "hydrogen_bonds": ["donated to O, 1.54 Å from the H"], "height_over_the_clean_face's_outermost_heavy_atom_ang": 1.6, "binding_energy_eV": {"r²SCAN": 537.93, "HSE06": 537.92, "PBEsol": 537.95}, "shifts": [{"from": "the substrate's own line", "eV": {"r²SCAN": 2.46, "HSE06": 2.55, "PBEsol": 2.33}, "initial-state_part_in_r²SCAN_eV": 1.0, "final-state_part_in_r²SCAN_eV": 1.46}, {"from": "free EtOH's O bonded to H and C", "eV": {"r²SCAN": -0.84, "HSE06": -0.84, "PBEsol": -0.89}, "initial-state_part_in_r²SCAN_eV": 1.32, "final-state_part_in_r²SCAN_eV": -2.16}], "in_r²SCAN": {"bader_charge_without_and_with_the_hole_e": [-1.25, -0.75], "species'_gain_of_bader_electrons_with_the_hole": 0.23, "correction_for_the_hole's_images_already_included_eV": 2.65}}, {"line": "C 1s", "atom": "C2", "which_is": "C in EtOH, bonded to 2 H, O and C", "atoms_like_it_with_itself": 1, "bond_lengths_ang": {"H": [1.09, 1.09], "O": [1.44], "C": [1.52]}, "height_over_the_clean_face's_outermost_heavy_atom_ang": 2.7, "binding_energy_eV": {"r²SCAN": 292.03, "HSE06": 292.11, "PBEsol": 291.95}, "shifts": [{"from": "free EtOH's C bonded to 2 H, O and C", "eV": {"r²SCAN": -0.31, "HSE06": -0.27, "PBEsol": -0.41}, "initial-state_part_in_r²SCAN_eV": 1.05, "final-state_part_in_r²SCAN_eV": -1.36}], "in_r²SCAN": {"bader_charge_without_and_with_the_hole_e": [0.51, -0.58], "species'_gain_of_bader_electrons_with_the_hole": 0.16, "correction_for_the_hole's_images_already_included_eV": 2.83}}, {"line": "C 1s", "atom": "C3", "which_is": "C in EtOH, bonded to 3 H and C", "atoms_like_it_with_itself": 1, "bond_lengths_ang": {"H": [1.09, 1.1, 1.1], "C": [1.52]}, "height_over_the_clean_face's_outermost_heavy_atom_ang": 2.4, "binding_energy_eV": {"r²SCAN": 290.24, "HSE06": 290.31, "PBEsol": 290.16}, "shifts": [{"from": "free EtOH's C bonded to 3 H and C", "eV": {"r²SCAN": -0.49, "HSE06": -0.44, "PBEsol": -0.61}, "initial-state_part_in_r²SCAN_eV": 1.03, "final-state_part_in_r²SCAN_eV": -1.52}], "in_r²SCAN": {"bader_charge_without_and_with_the_hole_e": [-0.03, -1.12], "species'_gain_of_bader_electrons_with_the_hole": 0.13, "correction_for_the_hole's_images_already_included_eV": 2.77}}, {"line": "Zn 2p3/2", "atom": "Zn4", "which_is": "surface Zn bonded to 3 O, and to O of the species", "atoms_like_it_with_itself": 1, "bond_lengths_ang": {"O": [1.87, 1.99, 2.0], "species O": [2.02]}, "height_over_the_clean_face's_outermost_heavy_atom_ang": 0.0, "binding_energy_eV": {"r²SCAN": 1026.3, "HSE06": 1026.37, "PBEsol": 1026.24}, "shifts": [{"from": "the substrate's own line", "eV": {"r²SCAN": 0.2, "HSE06": 0.2, "PBEsol": 0.21}, "initial-state_part_in_r²SCAN_eV": 0.0, "final-state_part_in_r²SCAN_eV": 0.2}], "in_r²SCAN": {"bader_charge_without_and_with_the_hole_e": [1.29, 1.88], "correction_for_the_hole's_images_already_included_eV": 2.41}}], "agreement_of_the_functionals": {"shifts_whose_sign_they_agree_on": 5, "shifts_whose_sign_they_disagree_on": 0, "their_mean_span": "0.12 eV, or 14% of the shifts' mean size"}, "clean_face's_top_atoms'_binding_energies_in_r²SCAN_eV": ["O bonded to 3 Zn, 0.0 Å deep: 534.74", "Zn bonded to 3 O, 0.3 Å deep: 1026.92", "Zn bonded to 4 O, 0.8 Å deep: 1025.75", "O bonded to 4 Zn, 1.0 Å deep: 535.83"], "structure": {"about": "In Å, with z along the outward normal. The atoms with lines are numbered, and the rest of the species and the slab's nearest atoms follow.", "cell_ang": [[12.903, 0.0, 0.0], [0.0, 10.392, 0.0], [0.0, 0.0, 23.0]], "atoms": ["O1 0.00 0.00 0.00", "C2 -0.85 0.07 1.15", "C3 -2.28 0.45 0.81", "Zn4 -0.05 1.27 -1.57", "H -2.73 -0.29 0.14", "H -2.30 1.46 0.37", "H -2.89 0.49 1.72", "H -0.41 0.80 1.83", "H -0.82 -0.91 1.65", "H -0.05 -0.92 -0.45", "O -0.06 -2.01 -1.54", "O -0.06 3.14 -1.53", "O 1.54 0.55 -2.52", "O -1.64 0.55 -2.54", "Zn -3.26 1.35 -1.90", "O -3.26 -2.03 -1.55", "Zn 1.58 -1.40 -2.42", "Zn -1.68 -1.39 -2.45", "O -3.28 3.17 -1.56", "Zn 1.53 3.74 -2.37", "Zn -1.65 3.74 -2.38", "Zn 3.15 1.36 -1.91", "Zn 1.53 1.19 -4.40", "Zn -1.64 1.19 -4.41", "Zn -0.05 -3.84 -1.90", "Zn -4.88 -1.42 -2.37", "O -4.89 0.54 -2.51", "O 3.16 -2.05 -1.56"]}, "run_times": ["the ground state of a slab in VASP, in PBEsol and then r²SCAN and then HSE06, with its answer to a field (137 atoms): 4,105 s on 16 vCPUs (AMD EPYC).", "a core hole of a slab in VASP, in PBEsol and then r²SCAN and then HSE06, 4 runs (137 atoms): 1,807 to 2,250 s each on 16 vCPUs (AMD EPYC, Intel Xeon)."]}